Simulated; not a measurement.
{"material": "amorphous MgSrO₂ on GaN", "family": "amorphous insulators on GaN and silicon carbide", "design": {"channel": "GaN", "host": "Sr", "guest": "Mg", "share": 0.5, "nitrogen": 0}, "what": "one periodic stack of amorphous MgSrO₂ and GaN(0001), with two interfaces", "formula": "Ga120Mg30Sr30H18N120O69", "method": "Quenched from the melt with the learned potential PET-MAD, and partly relaxed in r²SCAN with the channel's inner planes held. The barriers use this stack's line-up, HSE06 edges for the channel, and dielectric-dependent PBE0 edges for the vibrating glass. The channel is two mirrored halves, whose backs are capped with hydrogen and face each other across a gap.", "check_against_measurements": {"summary": "Barriers for holes were compared with 18 photoemission values from three groups, mostly of simple oxides on GaN. A change of insulator within one group's values was 0.63 eV off, against 1.03 eV for predicting no change, but among the metal oxides alone it was hardly better than predicting no change. Barriers for electrons failed the same check (1.6 eV off, no better than no change), and oxynitrides, the interface's own dipole and the other properties are unchecked.", "properties": {"barrier for holes": {"bar": "missed, with an error in a change of 0.63 eV, where 0.5 was allowed and predicting no change gives 1.03", "least_change_taken_as_resolved": "0.65 eV"}}, "failed": {"barrier for electrons": "an error in a change of 1.63 eV, against a bar of 0.50 and 1.60 for predicting no change"}}, "known_limit": "Against 12 measured cases on GaN and SiC, ten of this method's conduction edges were within about 0.8 eV, as often high as low. MgO's was about 3 eV too low, and that of an oxide of Al and Ti 1.5 eV too high. So a change in the barrier for electrons between insulators was no better than predicting none.", "caveats": ["By our own rule, a cell is partly crystallised if its cations' strongest Bragg peak is over half a perfect crystal's. Glassy ones have 0.15 to 0.4 of it, and some lie between.", "The hybrid's gaps of these glasses can miss those of real films by about 2 eV either way. Silica's is 9.9 eV against a measured 8.9 (Afanas'ev and Stesmans, 2000), and MgO's barriers on GaN are 2.3 eV for holes and 0.1 for electrons, against a measured 1.2 and 2.8 (Supardan and colleagues, 2019)."], "against_photoemission": "This very pair wasn't compared. In the check's MgO on GaN, the insulator's conduction edge over the channel's valence edge is 2.91 eV below one group's measured value, and the barrier for holes is 1.12 eV above one group's measured value. This design may miss by another amount.", "quench_ps": 13.8, "partly_crystallised": false, "strongest_bragg_peak_of_the_cations": 0.152, "barriers_ev": {"electrons": 0.704, "holes": 1.063}, "r2scan_gap_at_one_k_point_ev": 2.2, "largest_force_left_ev_angstrom": 0.144, "structure_from_learned_potential": {"lattice_angstrom": [[9.567, 5.524, 0.0], [-9.567, 5.524, 0.0], [0.0, 0.0, 49.557]], "sites_fractional": [["Ga", 0.0044, 0.5086, 0.5694], ["Ga", 0.1707, 0.834, 0.5542], ["Ga", 0.0035, 0.0008, 0.5678], ["Ga", 0.1635, 0.3255, 0.5686], ["Ga", 0.339, 0.6618, 0.5684], ["Ga", 0.3355, 0.1624, 0.5661], ["Ga", 0.498, 0.4927, 0.5668], ["Ga", 0.6763, 0.8322, 0.5694], ["Ga", 0.5033, 0.9936, 0.5686], ["Ga", 0.6649, 0.328, 0.5675], ["Ga", 0.8333, 0.6626, 0.557], ["Ga", 0.8283, 0.1587, 0.5653], ["N", 0.1726, 0.6661, 0.5531], ["N", 0.3398, 0.9981, 0.5516], ["N", 0.1677, 0.1634, 0.5531], ["N", 0.3306, 0.4938, 0.5538], ["N", 0.5064, 0.8277, 0.5547], ["N", 0.5008, 0.3296, 0.553], ["N", 0.6661, 0.6629, 0.553], ["N", 0.8372, 0.9948, 0.5527], ["N", 0.6619, 0.1618, 0.553], ["N", 0.8355, 0.4965, 0.5528], ["N", 0.0007, 0.8325, 0.5523], ["N", 0.9996, 0.336, 0.5554], ["Ga", 0.1676, 0.6618, 0.513], ["Ga", 0.339, 0.0046, 0.5125], ["Ga", 0.1669, 0.1671, 0.5143], ["Ga", 0.3323, 0.4984, 0.5147], ["Ga", 0.5011, 0.833, 0.5152], ["Ga", 0.5006, 0.3334, 0.5142], ["Ga", 0.663, 0.6666, 0.5132], ["Ga", 0.8331, 0.9987, 0.5141], ["Ga", 0.6657, 0.1657, 0.5142], ["Ga", 0.8334, 0.4959, 0.5131], ["Ga", 0.999, 0.8358, 0.5116], ["Ga", 0.0003, 0.3331, 0.5152], ["N", 0.0, 0.5, 0.5008], ["N", 0.1667, 0.8333, 0.5008], ["N", 0.0, 0.0, 0.5008], ["N", 0.1667, 0.3333, 0.5008], ["N", 0.3333, 0.6667, 0.5008], ["N", 0.3333, 0.1667, 0.5008], ["N", 0.5, 0.5, 0.5008], ["N", 0.6667, 0.8333, 0.5008], ["N", 0.5, 0.0, 0.5008], ["N", 0.6667, 0.3333, 0.5008], ["N", 0.8333, 0.6667, 0.5008], ["N", 0.8333, 0.1667, 0.5008], ["Ga", 0.0, 0.5, 0.4614], ["Ga", 0.1667, 0.8333, 0.4614], ["Ga", 0.0, 0.0, 0.4614], ["Ga", 0.1667, 0.3333, 0.4614], ["Ga", 0.3333, 0.6667, 0.4614], ["Ga", 0.3333, 0.1667, 0.4614], ["Ga", 0.5, 0.5, 0.4614], ["Ga", 0.6667, 0.8333, 0.4614], ["Ga", 0.5, 0.0, 0.4614], ["Ga", 0.6667, 0.3333, 0.4614], ["Ga", 0.8333, 0.6667, 0.4614], ["Ga", 0.8333, 0.1667, 0.4614], ["N", 0.1667, 0.6667, 0.4484], ["N", 0.3333, 1.0, 0.4484], ["N", 0.1667, 0.1667, 0.4484], ["N", 0.3333, 0.5, 0.4484], ["N", 0.5, 0.8333, 0.4484], ["N", 0.5, 0.3333, 0.4484], ["N", 0.6667, 0.6667, 0.4484], ["N", 0.8333, 1.0, 0.4484], ["N", 0.6667, 0.1667, 0.4484], ["N", 0.8333, 0.5, 0.4484], ["N", 0.0, 0.8333, 0.4484], ["N", 1.0, 0.3333, 0.4484], ["Ga", 0.1667, 0.6667, 0.4089], ["Ga", 0.3333, 1.0, 0.4089], ["Ga", 0.1667, 0.1667, 0.4089], ["Ga", 0.3333, 0.5, 0.4089], ["Ga", 0.5, 0.8333, 0.4089], ["Ga", 0.5, 0.3333, 0.4089], ["Ga", 0.6667, 0.6667, 0.4089], ["Ga", 0.8333, 1.0, 0.4089], ["Ga", 0.6667, 0.1667, 0.4089], ["Ga", 0.8333, 0.5, 0.4089], ["Ga", 0.0, 0.8333, 0.4089], ["Ga", 1.0, 0.3333, 0.4089], ["N", 0.0, 0.5, 0.396], ["N", 0.1667, 0.8333, 0.396], ["N", 0.0, 0.0, 0.396], ["N", 0.1667, 0.3333, 0.396], ["N", 0.3333, 0.6667, 0.396], ["N", 0.3333, 0.1667, 0.396], ["N", 0.5, 0.5, 0.396], ["N", 0.6667, 0.8333, 0.396], ["N", 0.5, 0.0, 0.396], ["N", 0.6667, 0.3333, 0.396], ["N", 0.8333, 0.6667, 0.396], ["N", 0.8333, 0.1667, 0.396], ["Ga", 0.0, 0.5, 0.3565], ["Ga", 0.1667, 0.8333, 0.3565], ["Ga", 0.0, 0.0, 0.3565], ["Ga", 0.1667, 0.3333, 0.3565], ["Ga", 0.3333, 0.6667, 0.3565], ["Ga", 0.3333, 0.1667, 0.3565], ["Ga", 0.5, 0.5, 0.3565], ["Ga", 0.6667, 0.8333, 0.3565], ["Ga", 0.5, 0.0, 0.3565], ["Ga", 0.6667, 0.3333, 0.3565], ["Ga", 0.8333, 0.6667, 0.3565], ["Ga", 0.8333, 0.1667, 0.3565], ["N", 0.1667, 0.6667, 0.3436], ["N", 0.3333, 1.0, 0.3436], ["N", 0.1667, 0.1667, 0.3436], ["N", 0.3333, 0.5, 0.3436], ["N", 0.5, 0.8333, 0.3436], ["N", 0.5, 0.3333, 0.3436], ["N", 0.6667, 0.6667, 0.3436], ["N", 0.8333, 1.0, 0.3436], ["N", 0.6667, 0.1667, 0.3436], ["N", 0.8333, 0.5, 0.3436], ["N", 0.0, 0.8333, 0.3436], ["N", 1.0, 0.3333, 0.3436], ["H", 0.3333, 1.0, 0.323], ["H", 0.1667, 0.1667, 0.323], ["H", 0.3333, 0.5, 0.323], ["H", 0.5, 0.8333, 0.323], ["H", 0.6667, 0.6667, 0.323], ["H", 0.6667, 0.1667, 0.323], ["H", 0.8333, 0.5, 0.323], ["H", 0.0, 0.8333, 0.323], ["H", 1.0, 0.3333, 0.323], ["Ga", 0.0007, 0.5008, 0.0007], ["Ga", 0.1646, 0.8398, 0.0016], ["Ga", 0.9998, 0.0035, 1.0], ["Ga", 0.1621, 0.3316, 0.0006], ["Ga", 0.3358, 0.6732, 0.002], ["Ga", 0.3328, 0.1652, 0.0029], ["Ga", 0.4998, 0.5008, 0.0002], ["Ga", 0.6686, 0.8352, 0.9996], ["Ga", 0.4976, 0.0037, 0.9983], ["Ga", 0.6608, 0.3312, 0.9996], ["Ga", 0.8311, 0.6664, 0.0007], ["Ga", 0.8328, 0.1709, 0.9962], ["N", 0.1661, 0.6702, 0.0132], ["N", 0.3339, 0.9993, 0.0143], ["N", 0.165, 0.1676, 0.0138], ["N", 0.3317, 0.5015, 0.0126], ["N", 0.503, 0.8392, 0.0129], ["N", 0.4996, 0.3359, 0.0138], ["N", 0.665, 0.667, 0.013], ["N", 0.8335, 0.0053, 0.0118], ["N", 0.6661, 0.1676, 0.0117], ["N", 0.8308, 0.4982, 0.0126], ["N", 0.9953, 0.8351, 0.0135], ["N", 0.9969, 0.3328, 0.0127], ["Ga", 0.1664, 0.667, 0.0526], ["Ga", 0.3343, 0.9996, 0.053], ["Ga", 0.166, 0.1665, 0.0528], ["Ga", 0.3332, 0.4998, 0.0523], ["Ga", 0.5012, 0.8351, 0.0522], ["Ga", 0.5007, 0.3341, 0.0528], ["Ga", 0.6665, 0.6669, 0.0524], ["Ga", 0.8335, 0.0015, 0.0516], ["Ga", 0.6671, 0.1665, 0.0514], ["Ga", 0.8328, 0.4994, 0.0522], ["Ga", 0.9993, 0.8338, 0.0526], ["Ga", 0.9988, 0.3324, 0.0521], ["N", 0.0, 0.5, 0.0653], ["N", 0.1667, 0.8333, 0.0653], ["N", 0.0, 0.0, 0.0653], ["N", 0.1667, 0.3333, 0.0653], ["N", 0.3333, 0.6667, 0.0653], ["N", 0.3333, 0.1667, 0.0653], ["N", 0.5, 0.5, 0.0653], ["N", 0.6667, 0.8333, 0.0653], ["N", 0.5, 0.0, 0.0653], ["N", 0.6667, 0.3333, 0.0653], ["N", 0.8333, 0.6667, 0.0653], ["N", 0.8333, 0.1667, 0.0653], ["Ga", 0.0, 0.5, 0.1048], ["Ga", 0.1667, 0.8333, 0.1048], ["Ga", 0.0, 0.0, 0.1048], ["Ga", 0.1667, 0.3333, 0.1048], ["Ga", 0.3333, 0.6667, 0.1048], ["Ga", 0.3333, 0.1667, 0.1048], ["Ga", 0.5, 0.5, 0.1048], ["Ga", 0.6667, 0.8333, 0.1048], ["Ga", 0.5, 0.0, 0.1048], ["Ga", 0.6667, 0.3333, 0.1048], ["Ga", 0.8333, 0.6667, 0.1048], ["Ga", 0.8333, 0.1667, 0.1048], ["N", 0.1667, 0.6667, 0.1177], ["N", 0.3333, 1.0, 0.1177], ["N", 0.1667, 0.1667, 0.1177], ["N", 0.3333, 0.5, 0.1177], ["N", 0.5, 0.8333, 0.1177], ["N", 0.5, 0.3333, 0.1177], ["N", 0.6667, 0.6667, 0.1177], ["N", 0.8333, 1.0, 0.1177], ["N", 0.6667, 0.1667, 0.1177], ["N", 0.8333, 0.5, 0.1177], ["N", 0.0, 0.8333, 0.1177], ["N", 1.0, 0.3333, 0.1177], ["Ga", 0.1667, 0.6667, 0.1572], ["Ga", 0.3333, 1.0, 0.1572], ["Ga", 0.1667, 0.1667, 0.1572], ["Ga", 0.3333, 0.5, 0.1572], ["Ga", 0.5, 0.8333, 0.1572], ["Ga", 0.5, 0.3333, 0.1572], ["Ga", 0.6667, 0.6667, 0.1572], ["Ga", 0.8333, 1.0, 0.1572], ["Ga", 0.6667, 0.1667, 0.1572], ["Ga", 0.8333, 0.5, 0.1572], ["Ga", 0.0, 0.8333, 0.1572], ["Ga", 1.0, 0.3333, 0.1572], ["N", 0.0, 0.5, 0.1701], ["N", 0.1667, 0.8333, 0.1701], ["N", 0.0, 0.0, 0.1701], ["N", 0.1667, 0.3333, 0.1701], ["N", 0.3333, 0.6667, 0.1701], ["N", 0.3333, 0.1667, 0.1701], ["N", 0.5, 0.5, 0.1701], ["N", 0.6667, 0.8333, 0.1701], ["N", 0.5, 0.0, 0.1701], ["N", 0.6667, 0.3333, 0.1701], ["N", 0.8333, 0.6667, 0.1701], ["N", 0.8333, 0.1667, 0.1701], ["Ga", 0.0, 0.5, 0.2096], ["Ga", 0.1667, 0.8333, 0.2096], ["Ga", 0.0, 0.0, 0.2096], ["Ga", 0.1667, 0.3333, 0.2096], ["Ga", 0.3333, 0.6667, 0.2096], ["Ga", 0.3333, 0.1667, 0.2096], ["Ga", 0.5, 0.5, 0.2096], ["Ga", 0.6667, 0.8333, 0.2096], ["Ga", 0.5, 0.0, 0.2096], ["Ga", 0.6667, 0.3333, 0.2096], ["Ga", 0.8333, 0.6667, 0.2096], ["Ga", 0.8333, 0.1667, 0.2096], ["N", 0.1667, 0.6667, 0.2225], ["N", 0.3333, 1.0, 0.2225], ["N", 0.1667, 0.1667, 0.2225], ["N", 0.3333, 0.5, 0.2225], ["N", 0.5, 0.8333, 0.2225], ["N", 0.5, 0.3333, 0.2225], ["N", 0.6667, 0.6667, 0.2225], ["N", 0.8333, 1.0, 0.2225], ["N", 0.6667, 0.1667, 0.2225], ["N", 0.8333, 0.5, 0.2225], ["N", 0.0, 0.8333, 0.2225], ["N", 1.0, 0.3333, 0.2225], ["H", 0.3333, 1.0, 0.2431], ["H", 0.1667, 0.1667, 0.2431], ["H", 0.3333, 0.5, 0.2431], ["H", 0.5, 0.8333, 0.2431], ["H", 0.6667, 0.6667, 0.2431], ["H", 0.6667, 0.1667, 0.2431], ["H", 0.8333, 0.5, 0.2431], ["H", 0.0, 0.8333, 0.2431], ["H", 1.0, 0.3333, 0.2431], ["Mg", 0.208, 0.9641, 0.7494], ["O", 0.0077, 0.645, 0.6773], ["Mg", 0.3472, 0.3853, 0.8997], ["O", 0.5517, 0.4854, 0.8964], ["Sr", 0.0652, 0.5817, 0.7242], ["Sr", 0.2176, 0.807, 0.615], ["O", 0.5376, 0.7641, 0.6862], ["Sr", 0.3399, 0.6983, 0.8901], ["O", 0.3581, 0.1404, 0.731], ["Sr", 0.6681, 0.6601, 0.9316], ["O", 0.8384, 0.1863, 0.9589], ["Sr", 0.7677, 0.1672, 0.6899], ["O", 0.411, 0.1951, 0.8286], ["O", 0.1929, 0.7451, 0.916], ["O", 0.5403, 0.1975, 0.884], ["Mg", 0.5496, 0.1566, 0.8463], ["Sr", 0.5209, 0.8065, 0.6328], ["O", 0.9576, 0.3981, 0.7633], ["O", 0.5033, 0.5005, 0.6031], ["O", 0.8655, 0.0919, 0.7828], ["O", 0.2211, 0.2756, 0.8707], ["O", 0.3972, 0.6121, 0.8398], ["Mg", 0.1449, 0.468, 0.7825], ["O", 0.7655, 0.8661, 0.8471], ["Mg", 0.3247, 0.5059, 0.9528], ["O", 0.5367, 0.8437, 0.7802], ["O", 0.7953, 0.119, 0.6003], ["O", 0.3267, 0.1222, 0.6013], ["Sr", 0.7168, 0.569, 0.6232], ["O", 0.4797, 0.4898, 0.716], ["Mg", 0.0774, 0.1438, 0.7855], ["Sr", 0.8536, 0.8783, 0.8037], ["Mg", 0.9145, 0.1936, 0.8187], ["Sr", 0.8433, 0.4398, 0.8175], ["O", 0.0126, 0.5604, 0.6048], ["O", 0.5167, 0.0678, 0.6916], ["Mg", 0.1864, 0.1753, 0.9503], ["O", 0.4862, 0.4906, 0.9623], ["O", 0.337, 0.4859, 0.6569], ["Mg", 0.4737, 0.3205, 0.9481], ["O", 0.2602, 0.5855, 0.7529], ["O", 0.6986, 0.1265, 0.7431], ["O", 0.924, 0.1796, 0.8915], ["O", 0.7494, 0.2028, 0.8329], ["Mg", 0.3319, 0.7833, 0.7675], ["Sr", 0.0067, 0.0115, 0.8713], ["O", 0.7756, 0.5302, 0.8544], ["O", 0.3394, 0.6803, 0.964], ["O", 0.3207, 0.643, 0.6053], ["O", 0.8828, 0.111, 0.6539], ["O", 0.0082, 0.5162, 0.9634], ["O", 0.4818, 0.9531, 0.8361], ["O", 0.1079, 0.5307, 0.8698], ["Sr", 0.6232, 0.6278, 0.8565], ["O", 0.6753, 0.5548, 0.6709], ["Mg", 0.4472, 0.7799, 0.8171], ["O", 0.4664, 0.9572, 0.6043], ["O", 0.1939, 0.9612, 0.8687], ["O", 0.2309, 0.3279, 0.7787], ["O", 0.0339, 0.1078, 0.8242], ["Sr", 0.7838, 0.668, 0.7148], ["O", 0.0703, 0.3874, 0.8204], ["Sr", 0.1831, 0.9061, 0.684], ["Mg", 0.912, 0.2149, 0.75], ["Sr", 0.4227, 0.2534, 0.7749], ["Sr", 0.0215, 0.3764, 0.9275], ["Sr", 0.1654, 0.5623, 0.6601], ["Sr", 0.6622, 0.1777, 0.9296], ["O", 0.6611, 0.334, 0.7821], ["O", 0.9089, 0.8319, 0.9125], ["Mg", 0.0728, 0.3351, 0.8693], ["Sr", 0.875, 0.3193, 0.6248], ["Sr", 0.5113, 0.2969, 0.695], ["O", 0.6818, 0.3444, 0.6036], ["O", 0.0124, 0.9915, 0.6043], ["O", 0.4923, 1.0, 0.9609], ["O", 0.0715, 0.4011, 0.6976], ["O", 0.1651, 0.3295, 0.963], ["O", 0.3476, 0.8363, 0.726], ["O", 0.3186, 0.2148, 0.9177], ["O", 0.1696, 0.3058, 0.6055], ["O", 0.0153, 0.0102, 0.9622], ["O", 0.0436, 0.8486, 0.7248], ["Mg", 0.7078, 0.9598, 0.7591], ["O", 0.7788, 0.4433, 0.7177], ["Mg", 0.8307, 0.493, 0.951], ["Sr", 0.9947, 0.6693, 0.8871], ["O", 0.2405, 0.6996, 0.805], ["Mg", 0.8575, 0.0084, 0.6198], ["Mg", 0.4714, 0.0418, 0.731], ["O", 0.7075, 0.8195, 0.6056], ["Mg", 0.818, 0.4896, 0.6782], ["O", 0.8205, 0.4418, 0.9133], ["Mg", 0.4361, 0.8646, 0.6893], ["Mg", 0.5101, 0.8445, 0.9488], ["Mg", 0.1972, 0.5709, 0.8352], ["Mg", 0.9653, 0.9549, 0.741], ["O", 0.0771, 0.9775, 0.7752], ["Sr", 0.2346, 0.373, 0.7302], ["O", 0.6647, 0.8293, 0.9627], ["O", 0.3629, 0.9826, 0.7735], ["Mg", 0.3346, 0.1585, 0.8761], ["O", 0.153, 0.8409, 0.9647], ["Sr", 0.311, 0.9877, 0.9295], ["Sr", 0.6, 0.0902, 0.7932], ["O", 0.0093, 0.1409, 0.7294], ["Sr", 0.4973, 0.697, 0.7345], ["Sr", 0.0932, 0.2076, 0.6769], ["Sr", 0.2914, 0.3395, 0.8269], ["Mg", 0.5037, 0.5727, 0.679], ["Mg", 0.7658, 0.3478, 0.7507], ["O", 0.5776, 0.8939, 0.9112], ["Sr", 0.6871, 0.0087, 0.8682], ["Mg", 0.1868, 0.1404, 0.6201], ["O", 0.2338, 0.1143, 0.6578], ["O", 0.6493, 0.3388, 0.9618], ["Mg", 0.6747, 0.4063, 0.8862], ["O", 0.8342, 0.6612, 0.9633], ["O", 0.3159, 0.8162, 0.6574], ["O", 0.3343, 0.1589, 0.9667], ["Sr", 0.5049, 0.1541, 0.6324], ["Sr", 0.8388, 0.004, 0.9326], ["Mg", 0.9873, 0.8319, 0.9485], ["Sr", 0.2531, 0.9364, 0.8219], ["Mg", 0.1734, 0.6874, 0.9526], ["O", 0.7255, 0.3134, 0.6604], ["O", 0.2788, 0.4958, 0.9154], ["O", 0.7629, 0.831, 0.7464], ["Mg", 0.3326, 0.4741, 0.6184]]}, "structure_after_r2scan": {"lattice_angstrom": [[9.567, 5.524, 0.0], [-9.567, 5.524, 0.0], [0.0, 0.0, 49.557]], "sites_fractional": [["Ga", 0.007, 0.5114, 0.5696], ["Ga", 0.1708, 0.834, 0.5538], ["Ga", 0.0046, 0.0024, 0.5681], ["Ga", 0.165, 0.3276, 0.5685], ["Ga", 0.3398, 0.6675, 0.5671], ["Ga", 0.3369, 0.1616, 0.566], ["Ga", 0.4983, 0.4939, 0.5667], ["Ga", 0.6772, 0.8342, 0.57], ["Ga", 0.508, 0.9983, 0.5688], ["Ga", 0.6669, 0.3311, 0.5676], ["Ga", 0.8346, 0.6638, 0.5574], ["Ga", 0.8312, 0.1612, 0.5655], ["N", 0.172, 0.6665, 0.5523], ["N", 0.3412, 0.9978, 0.5516], ["N", 0.1695, 0.165, 0.5534], ["N", 0.3316, 0.4966, 0.5538], ["N", 0.5095, 0.8324, 0.5545], ["N", 0.5012, 0.3304, 0.5531], ["N", 0.6674, 0.6647, 0.5533], ["N", 0.8386, 0.9962, 0.553], ["N", 0.6655, 0.1654, 0.5531], ["N", 0.8375, 0.4983, 0.5528], ["N", 0.0018, 0.8345, 0.5524], ["N", 0.002, 0.338, 0.5554], ["Ga", 0.1673, 0.6616, 0.5128], ["Ga", 0.3395, 0.0047, 0.5125], ["Ga", 0.167, 0.1674, 0.5145], ["Ga", 0.3323, 0.4985, 0.5147], ["Ga", 0.502, 0.834, 0.5151], ["Ga", 0.5006, 0.3335, 0.5143], ["Ga", 0.6632, 0.667, 0.5136], ["Ga", 0.8332, 0.999, 0.5144], ["Ga", 0.6661, 0.1662, 0.5143], ["Ga", 0.8335, 0.4961, 0.5133], ["Ga", 0.9987, 0.836, 0.5118], ["Ga", 0.0007, 0.3336, 0.5154], ["N", 0.0, 0.5, 0.5008], ["N", 0.1667, 0.8333, 0.5008], ["N", 0.0, 0.0, 0.5008], ["N", 0.1667, 0.3333, 0.5008], ["N", 0.3333, 0.6667, 0.5008], ["N", 0.3333, 0.1667, 0.5008], ["N", 0.5, 0.5, 0.5008], ["N", 0.6667, 0.8333, 0.5008], ["N", 0.5, 0.0, 0.5008], ["N", 0.6667, 0.3333, 0.5008], ["N", 0.8333, 0.6667, 0.5008], ["N", 0.8333, 0.1667, 0.5008], ["Ga", 0.0, 0.5, 0.4614], ["Ga", 0.1667, 0.8333, 0.4614], ["Ga", 0.0, 0.0, 0.4614], ["Ga", 0.1667, 0.3333, 0.4614], ["Ga", 0.3333, 0.6667, 0.4614], ["Ga", 0.3333, 0.1667, 0.4614], ["Ga", 0.5, 0.5, 0.4614], ["Ga", 0.6667, 0.8333, 0.4614], ["Ga", 0.5, 0.0, 0.4614], ["Ga", 0.6667, 0.3333, 0.4614], ["Ga", 0.8333, 0.6667, 0.4614], ["Ga", 0.8333, 0.1667, 0.4614], ["N", 0.1667, 0.6667, 0.4484], ["N", 0.3333, 1.0, 0.4484], ["N", 0.1667, 0.1667, 0.4484], ["N", 0.3333, 0.5, 0.4484], ["N", 0.5, 0.8333, 0.4484], ["N", 0.5, 0.3333, 0.4484], ["N", 0.6667, 0.6667, 0.4484], ["N", 0.8333, 1.0, 0.4484], ["N", 0.6667, 0.1667, 0.4484], ["N", 0.8333, 0.5, 0.4484], ["N", 0.0, 0.8333, 0.4484], ["N", 1.0, 0.3333, 0.4484], ["Ga", 0.1667, 0.6667, 0.4089], ["Ga", 0.3333, 1.0, 0.4089], ["Ga", 0.1667, 0.1667, 0.4089], ["Ga", 0.3333, 0.5, 0.4089], ["Ga", 0.5, 0.8333, 0.4089], ["Ga", 0.5, 0.3333, 0.4089], ["Ga", 0.6667, 0.6667, 0.4089], ["Ga", 0.8333, 1.0, 0.4089], ["Ga", 0.6667, 0.1667, 0.4089], ["Ga", 0.8333, 0.5, 0.4089], ["Ga", 0.0, 0.8333, 0.4089], ["Ga", 1.0, 0.3333, 0.4089], ["N", 0.0, 0.5, 0.396], ["N", 0.1667, 0.8333, 0.396], ["N", 0.0, 0.0, 0.396], ["N", 0.1667, 0.3333, 0.396], ["N", 0.3333, 0.6667, 0.396], ["N", 0.3333, 0.1667, 0.396], ["N", 0.5, 0.5, 0.396], ["N", 0.6667, 0.8333, 0.396], ["N", 0.5, 0.0, 0.396], ["N", 0.6667, 0.3333, 0.396], ["N", 0.8333, 0.6667, 0.396], ["N", 0.8333, 0.1667, 0.396], ["Ga", 0.0, 0.5, 0.3565], ["Ga", 0.1667, 0.8333, 0.3565], ["Ga", 0.0, 0.0, 0.3565], ["Ga", 0.1667, 0.3333, 0.3565], ["Ga", 0.3333, 0.6667, 0.3565], ["Ga", 0.3333, 0.1667, 0.3565], ["Ga", 0.5, 0.5, 0.3565], ["Ga", 0.6667, 0.8333, 0.3565], ["Ga", 0.5, 0.0, 0.3565], ["Ga", 0.6667, 0.3333, 0.3565], ["Ga", 0.8333, 0.6667, 0.3565], ["Ga", 0.8333, 0.1667, 0.3565], ["N", 0.1667, 0.6667, 0.3436], ["N", 0.3333, 1.0, 0.3436], ["N", 0.1667, 0.1667, 0.3436], ["N", 0.3333, 0.5, 0.3436], ["N", 0.5, 0.8333, 0.3436], ["N", 0.5, 0.3333, 0.3436], ["N", 0.6667, 0.6667, 0.3436], ["N", 0.8333, 1.0, 0.3436], ["N", 0.6667, 0.1667, 0.3436], ["N", 0.8333, 0.5, 0.3436], ["N", 0.0, 0.8333, 0.3436], ["N", 1.0, 0.3333, 0.3436], ["H", 0.3333, 1.0, 0.323], ["H", 0.1667, 0.1667, 0.323], ["H", 0.3333, 0.5, 0.323], ["H", 0.5, 0.8333, 0.323], ["H", 0.6667, 0.6667, 0.323], ["H", 0.6667, 0.1667, 0.323], ["H", 0.8333, 0.5, 0.323], ["H", 0.0, 0.8333, 0.323], ["H", 1.0, 0.3333, 0.323], ["Ga", 0.9996, 0.5029, 0.0012], ["Ga", 0.1645, 0.8407, 0.0011], ["Ga", 0.999, 0.0049, 0.0004], ["Ga", 0.1617, 0.333, 0.001], ["Ga", 0.3348, 0.6719, 0.0014], ["Ga", 0.3312, 0.1649, 0.0034], ["Ga", 0.498, 0.5019, 0.9996], ["Ga", 0.667, 0.8356, 0.9995], ["Ga", 0.4957, 0.0036, 0.9978], ["Ga", 0.6598, 0.3317, 0.0001], ["Ga", 0.8295, 0.6674, 0.001], ["Ga", 0.8302, 0.1704, 0.997], ["N", 0.1668, 0.6715, 0.0131], ["N", 0.3331, 0.999, 0.0143], ["N", 0.164, 0.1688, 0.0141], ["N", 0.3312, 0.5021, 0.0127], ["N", 0.501, 0.8388, 0.0125], ["N", 0.4984, 0.3373, 0.0137], ["N", 0.6631, 0.6674, 0.013], ["N", 0.832, 0.0051, 0.0121], ["N", 0.6635, 0.1671, 0.0119], ["N", 0.8296, 0.4993, 0.0129], ["N", 0.9954, 0.8359, 0.0134], ["N", 0.9958, 0.3341, 0.0128], ["Ga", 0.1669, 0.6675, 0.0525], ["Ga", 0.3342, 0.9993, 0.0529], ["Ga", 0.1658, 0.1667, 0.0529], ["Ga", 0.3333, 0.5001, 0.0523], ["Ga", 0.5007, 0.8351, 0.0519], ["Ga", 0.5006, 0.3346, 0.0527], ["Ga", 0.6659, 0.6668, 0.0523], ["Ga", 0.8331, 0.0012, 0.0516], ["Ga", 0.6663, 0.1662, 0.0515], ["Ga", 0.8325, 0.4996, 0.0523], ["Ga", 0.9994, 0.8339, 0.0525], ["Ga", 0.9986, 0.3325, 0.0521], ["N", 0.0, 0.5, 0.0653], ["N", 0.1667, 0.8333, 0.0653], ["N", 0.0, 0.0, 0.0653], ["N", 0.1667, 0.3333, 0.0653], ["N", 0.3333, 0.6667, 0.0653], ["N", 0.3333, 0.1667, 0.0653], ["N", 0.5, 0.5, 0.0653], ["N", 0.6667, 0.8333, 0.0653], ["N", 0.5, 0.0, 0.0653], ["N", 0.6667, 0.3333, 0.0653], ["N", 0.8333, 0.6667, 0.0653], ["N", 0.8333, 0.1667, 0.0653], ["Ga", 0.0, 0.5, 0.1048], ["Ga", 0.1667, 0.8333, 0.1048], ["Ga", 0.0, 0.0, 0.1048], ["Ga", 0.1667, 0.3333, 0.1048], ["Ga", 0.3333, 0.6667, 0.1048], ["Ga", 0.3333, 0.1667, 0.1048], ["Ga", 0.5, 0.5, 0.1048], ["Ga", 0.6667, 0.8333, 0.1048], ["Ga", 0.5, 0.0, 0.1048], ["Ga", 0.6667, 0.3333, 0.1048], ["Ga", 0.8333, 0.6667, 0.1048], ["Ga", 0.8333, 0.1667, 0.1048], ["N", 0.1667, 0.6667, 0.1177], ["N", 0.3333, 1.0, 0.1177], ["N", 0.1667, 0.1667, 0.1177], ["N", 0.3333, 0.5, 0.1177], ["N", 0.5, 0.8333, 0.1177], ["N", 0.5, 0.3333, 0.1177], ["N", 0.6667, 0.6667, 0.1177], ["N", 0.8333, 1.0, 0.1177], ["N", 0.6667, 0.1667, 0.1177], ["N", 0.8333, 0.5, 0.1177], ["N", 0.0, 0.8333, 0.1177], ["N", 1.0, 0.3333, 0.1177], ["Ga", 0.1667, 0.6667, 0.1572], ["Ga", 0.3333, 1.0, 0.1572], ["Ga", 0.1667, 0.1667, 0.1572], ["Ga", 0.3333, 0.5, 0.1572], ["Ga", 0.5, 0.8333, 0.1572], ["Ga", 0.5, 0.3333, 0.1572], ["Ga", 0.6667, 0.6667, 0.1572], ["Ga", 0.8333, 1.0, 0.1572], ["Ga", 0.6667, 0.1667, 0.1572], ["Ga", 0.8333, 0.5, 0.1572], ["Ga", 0.0, 0.8333, 0.1572], ["Ga", 1.0, 0.3333, 0.1572], ["N", 0.0, 0.5, 0.1701], ["N", 0.1667, 0.8333, 0.1701], ["N", 0.0, 0.0, 0.1701], ["N", 0.1667, 0.3333, 0.1701], ["N", 0.3333, 0.6667, 0.1701], ["N", 0.3333, 0.1667, 0.1701], ["N", 0.5, 0.5, 0.1701], ["N", 0.6667, 0.8333, 0.1701], ["N", 0.5, 0.0, 0.1701], ["N", 0.6667, 0.3333, 0.1701], ["N", 0.8333, 0.6667, 0.1701], ["N", 0.8333, 0.1667, 0.1701], ["Ga", 0.0, 0.5, 0.2096], ["Ga", 0.1667, 0.8333, 0.2096], ["Ga", 0.0, 0.0, 0.2096], ["Ga", 0.1667, 0.3333, 0.2096], ["Ga", 0.3333, 0.6667, 0.2096], ["Ga", 0.3333, 0.1667, 0.2096], ["Ga", 0.5, 0.5, 0.2096], ["Ga", 0.6667, 0.8333, 0.2096], ["Ga", 0.5, 0.0, 0.2096], ["Ga", 0.6667, 0.3333, 0.2096], ["Ga", 0.8333, 0.6667, 0.2096], ["Ga", 0.8333, 0.1667, 0.2096], ["N", 0.1667, 0.6667, 0.2225], ["N", 0.3333, 1.0, 0.2225], ["N", 0.1667, 0.1667, 0.2225], ["N", 0.3333, 0.5, 0.2225], ["N", 0.5, 0.8333, 0.2225], ["N", 0.5, 0.3333, 0.2225], ["N", 0.6667, 0.6667, 0.2225], ["N", 0.8333, 1.0, 0.2225], ["N", 0.6667, 0.1667, 0.2225], ["N", 0.8333, 0.5, 0.2225], ["N", 0.0, 0.8333, 0.2225], ["N", 1.0, 0.3333, 0.2225], ["H", 0.3333, 1.0, 0.2431], ["H", 0.1667, 0.1667, 0.2431], ["H", 0.3333, 0.5, 0.2431], ["H", 0.5, 0.8333, 0.2431], ["H", 0.6667, 0.6667, 0.2431], ["H", 0.6667, 0.1667, 0.2431], ["H", 0.8333, 0.5, 0.2431], ["H", 0.0, 0.8333, 0.2431], ["H", 1.0, 0.3333, 0.2431], ["Mg", 0.2164, 0.9732, 0.7476], ["O", 0.9885, 0.6723, 0.6748], ["Mg", 0.3576, 0.3832, 0.8992], ["O", 0.5569, 0.4988, 0.8952], ["Sr", 0.0649, 0.61, 0.7201], ["Sr", 0.2333, 0.8468, 0.6136], ["O", 0.5399, 0.7733, 0.6901], ["Sr", 0.3419, 0.6978, 0.8878], ["O", 0.3651, 0.1507, 0.7295], ["Sr", 0.6704, 0.6676, 0.9305], ["O", 0.8304, 0.1826, 0.9599], ["Sr", 0.7833, 0.1858, 0.6901], ["O", 0.41, 0.1985, 0.8308], ["O", 0.2003, 0.7457, 0.9151], ["O", 0.5386, 0.2011, 0.8846], ["Mg", 0.5513, 0.1587, 0.8469], ["Sr", 0.5158, 0.8141, 0.6335], ["O", 0.9555, 0.4287, 0.7582], ["O", 0.4997, 0.5024, 0.6029], ["O", 0.8262, 0.0957, 0.7868], ["O", 0.2321, 0.2756, 0.8703], ["O", 0.3925, 0.6183, 0.8381], ["Mg", 0.1325, 0.5207, 0.7799], ["O", 0.7756, 0.8729, 0.8482], ["Mg", 0.3184, 0.5004, 0.9499], ["O", 0.5281, 0.8433, 0.7779], ["O", 0.8061, 0.1275, 0.6007], ["O", 0.3221, 0.1113, 0.6009], ["Sr", 0.7177, 0.5829, 0.6224], ["O", 0.4236, 0.4683, 0.7104], ["Mg", 0.0901, 0.1652, 0.7811], ["Sr", 0.8609, 0.9058, 0.8037], ["Mg", 0.9181, 0.213, 0.8194], ["Sr", 0.8421, 0.4472, 0.8187], ["O", 0.016, 0.5637, 0.605], ["O", 0.521, 0.0752, 0.6896], ["Mg", 0.1853, 0.1765, 0.9505], ["O", 0.4826, 0.4922, 0.9615], ["O", 0.3289, 0.5258, 0.6535], ["Mg", 0.4711, 0.3187, 0.9494], ["O", 0.2582, 0.6071, 0.7498], ["O", 0.6892, 0.1319, 0.7419], ["O", 0.9364, 0.1849, 0.895], ["O", 0.7485, 0.2129, 0.835], ["Mg", 0.3377, 0.8035, 0.7641], ["Sr", 0.0117, 0.0208, 0.8709], ["O", 0.7807, 0.5405, 0.8555], ["O", 0.3355, 0.6742, 0.9629], ["O", 0.3236, 0.6612, 0.6036], ["O", 0.9024, 0.127, 0.6544], ["O", 0.0046, 0.5225, 0.9641], ["O", 0.4827, 0.9559, 0.8357], ["O", 0.1106, 0.5297, 0.8682], ["Sr", 0.6243, 0.6316, 0.8539], ["O", 0.6576, 0.5657, 0.6685], ["Mg", 0.4387, 0.7845, 0.8149], ["O", 0.4802, 0.9749, 0.6049], ["O", 0.1913, 0.9604, 0.8682], ["O", 0.2638, 0.3387, 0.777], ["O", 0.0406, 0.1311, 0.8215], ["Sr", 0.8151, 0.7337, 0.7037], ["O", 0.0578, 0.4075, 0.8126], ["Sr", 0.2137, 0.9539, 0.685], ["Mg", 0.8876, 0.2297, 0.7561], ["Sr", 0.4243, 0.2537, 0.7744], ["Sr", 0.0049, 0.3668, 0.9314], ["Sr", 0.1421, 0.5902, 0.6545], ["Sr", 0.6563, 0.1785, 0.9293], ["O", 0.6678, 0.3521, 0.7828], ["O", 0.9155, 0.8374, 0.9132], ["Mg", 0.11, 0.3562, 0.88], ["Sr", 0.87, 0.3248, 0.6251], ["Sr", 0.5063, 0.3165, 0.695], ["O", 0.6819, 0.3522, 0.6036], ["O", 0.0169, 0.9955, 0.6048], ["O", 0.4878, 0.998, 0.9604], ["O", 0.0527, 0.4165, 0.6922], ["O", 0.163, 0.3305, 0.9635], ["O", 0.3211, 0.8606, 0.7243], ["O", 0.3223, 0.2216, 0.9195], ["O", 0.175, 0.3136, 0.6059], ["O", 0.0132, 0.0126, 0.9629], ["O", 0.0518, 0.8826, 0.7218], ["Mg", 0.7011, 0.9643, 0.7574], ["O", 0.7709, 0.4884, 0.7171], ["Mg", 0.8264, 0.4973, 0.9511], ["Sr", 0.9995, 0.6746, 0.886], ["O", 0.2326, 0.7064, 0.8028], ["Mg", 0.8636, 0.0163, 0.6209], ["Mg", 0.4821, 0.0605, 0.7291], ["O", 0.7075, 0.8248, 0.6064], ["Mg", 0.8059, 0.5043, 0.6779], ["O", 0.818, 0.4427, 0.914], ["Mg", 0.4324, 0.8693, 0.6904], ["Mg", 0.5065, 0.8432, 0.948], ["Mg", 0.1895, 0.5698, 0.833], ["Mg", 0.9688, 0.9667, 0.7431], ["O", 0.0838, 0.9851, 0.7759], ["Sr", 0.2028, 0.3808, 0.7313], ["O", 0.6613, 0.8304, 0.9627], ["O", 0.3679, 0.9962, 0.7738], ["Mg", 0.3361, 0.1603, 0.8709], ["O", 0.1523, 0.8415, 0.9641], ["Sr", 0.3046, 0.9887, 0.9267], ["Sr", 0.6039, 0.1008, 0.7933], ["O", 0.0035, 0.1578, 0.7432], ["Sr", 0.5022, 0.6725, 0.7379], ["Sr", 0.1413, 0.2832, 0.6676], ["Sr", 0.2822, 0.3473, 0.8252], ["Mg", 0.4854, 0.582, 0.6779], ["Mg", 0.7689, 0.3977, 0.7499], ["O", 0.5779, 0.8873, 0.9106], ["Sr", 0.6903, 0.0119, 0.8676], ["Mg", 0.1945, 0.1495, 0.6192], ["O", 0.27, 0.1595, 0.6565], ["O", 0.6483, 0.3394, 0.9625], ["Mg", 0.6762, 0.4122, 0.8861], ["O", 0.8301, 0.6644, 0.9636], ["O", 0.3157, 0.8331, 0.6569], ["O", 0.3304, 0.1568, 0.9674], ["Sr", 0.5084, 0.1708, 0.6345], ["Sr", 0.8377, 0.0041, 0.9324], ["Mg", 0.9859, 0.8345, 0.9493], ["Sr", 0.2494, 0.9436, 0.8196], ["Mg", 0.1725, 0.689, 0.9516], ["O", 0.7287, 0.3283, 0.6608], ["O", 0.2552, 0.4723, 0.9121], ["O", 0.7662, 0.8401, 0.7457], ["Mg", 0.3334, 0.4943, 0.6161]]}, "definitions": "The barrier for holes is the channel's valence edge less the insulator's, and that for electrons is the insulator's conduction edge less the channel's. By our own rule, the glass's valence edge passes over one filled level for every 20 anions, which in oxides usually puts it 0.2 to 0.7 eV under the highest, and with nitrogen can put it further. Its conduction edge passes over up to as many empty levels that are spread over fewer than ten atoms.", "run_times": ["r²SCAN and HSE06 on the channel's crystal (4 atoms): 11 s on 16 vCPUs (Intel Xeon).", "melt, quench and vibrations of the glass with PET-MAD, 6 runs (116 atoms): 2,060 to 2,735 s each on 4 vCPUs (AMD EPYC).", "r²SCAN relaxation of the glass in the DFT code, 6 runs (116 atoms): 131 to 851 s each on 16 vCPUs (AMD EPYC).", "levels of the glass in the DFT code, once with HSE06 and twice with dielectric-dependent PBE0, 6 runs (116 atoms): 345 to 571 s each on 16 vCPUs (AMD EPYC, Intel Xeon).", "melt and quench of the insulator on the channel with PET-MAD, 10 runs (297 atoms): 733 to 1,614 s each on 16 vCPUs (AMD EPYC, Intel Xeon).", "r²SCAN relaxation of the stack in the DFT code, 10 runs (387 atoms): 489 to 1,126 s each on 16 vCPUs (AMD EPYC, Intel Xeon)."]}